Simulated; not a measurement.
{"formula": "YScAu4Ga2", "space_group": "R-3m", "property": "Mössbauer parameters", "of": {"nucleus": "197Au"}, "method": {"name": "r²SCAN", "program": "dft", "known_error": "Those of linear gold(I) were 11 to 38% too small, and those of square-planar gold(III) up to 1.9 mm/s off, most of all where the measured one is near zero."}, "notes": ["Spin–orbit coupling is left out, which can move the gradients at and beside Au. In our tests it moved some heavy elements' by next to nothing, and Bi's in Bi₂Se₃ by over half.", "The line was fitted to shifts from −1.47 to +2.45 mm/s, so one outside that range may be further off."], "structure": {"cell": {"a": 4.645, "c": 24.135}, "sites": [["Y", "3a", 0, 0, 0], ["Sc", "3b", 0, 0, 0.5], ["Au", "6c", 0, 0, 0.1296], ["Au", "6c", 0, 0, 0.3864], ["Ga", "6c", 0, 0, 0.249]], "relaxed_in": "r²SCAN", "starting_structure": "a calculated one from the Alexandria database"}, "values": {"sites": {"Au1": {"isomer_shift_mm_per_s": null, "quadrupole_splitting_mm_per_s": -0.36, "Vzz_1e21_V_per_m2": -3.35, "asymmetry": 0, "Vzz_axis": "along c (along its bonds to Ga and Y)"}, "Au2": {"isomer_shift_mm_per_s": null, "quadrupole_splitting_mm_per_s": 1.74, "Vzz_1e21_V_per_m2": 16.4, "asymmetry": 0, "Vzz_axis": "along c (towards a neighbouring Sc)"}}}, "ground_state": {"method": "r²SCAN", "program": "dft", "energy_above_hull_meV_per_atom": 84, "magnetic_order": "none"}, "notes_on_the_results": {"notes": ["The parameters are for atoms at rest. Velocities are for the γ ray of 77.3 keV. The splitting has the sign of eQVzz, for the ground level's tabulated quadrupole moment Q of +547 mb (Stone, IAEA, INDC(NDS)-0833, 2021). A site's number counts its element's sites in the structure's order.", "At Au1 the isomer shift comes out as +4.01 mm/s.", "At Au2 the isomer shift comes out as +5.39 mm/s.", "By Löwdin's projections in the DFT code, Au1's d orbitals hold 9.62 electrons, and dxy + dx²−y² − (dxz + dyz)/2 − dz² is −0.01, with z along the axis of Vzz; Au2's d orbitals hold 9.60 electrons, and dxy + dx²−y² − (dxz + dyz)/2 − dz² is 0.00, with z along the axis of Vzz. These counts move charge from anions to cations, so they compare only between sites with like neighbours, and to about 0.03 electron. A positive imbalance makes Vzz more positive, but uneven p orbitals, which aren't counted, often outweigh it.", "The isomer shift is against a source in Pt, from the density at the nucleus by a straight line that is fitted to the measured shifts of 12 sites. It misses those by nearly a fifth of their range, so the shift isn't given as a value."]}, "run_times": {"this_property": ["r²SCAN single point with electric field gradients (8 atoms, 2,916 k-points): 1.8 min on 4 vCPUs (Intel Xeon).", "r²SCAN single point with electric field gradients on a coarser k-mesh as a check (8 atoms, 1,372 k-points): 36 s on 4 vCPUs (Intel Xeon).", "r²SCAN single point (8 atoms, 784 k-points): 31 s on 4 vCPUs (AMD EPYC).", "Together these used 12 vCPU-minutes."]}}